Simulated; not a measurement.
{"formula": "Co2NbSn", "space_group": "Fm-3m", "property": "plasma frequency and Fermi velocity", "method": {"name": "r²SCAN", "program": "The DFT code and BoltzTraP2 26.3.1", "known_error": "In our tests on 28 metals, its plasma frequencies missed the measured ones by 13% in the median and were mostly too high, most of all in the magnets Fe and FeSn, at 1.7 and 2.6 times the measured."}, "notes": ["BoltzTraP2 interpolated the bands from 120 irreducible k-points. The sums over the Fermi surface are at 300 K, without spin–orbit coupling. The plasma frequency is Drude's, unscreened. All electrons are taken to have one mean free path λ, which isn't calculated. Correlations that make electrons heavier are left out.", "These are the figures of the magnetic order that is given, and can change much with that order.", "The remaining notes are on the crystal's structure and ground state.", "r²SCAN puts the magnetic metals Cr, Fe and Co too low in energy beside many of their compounds, so one that has been made can seem unstable, most of all where that element is among its competing phases.", "r²SCAN can give a metal moments that are too large, or that the real one lacks, and can choose the wrong order."], "structure": {"cell": {"a": 6.161}, "sites": [["Co", "8c", 0.25, 0.25, 0.25], ["Nb", "4a", 0, 0, 0], ["Sn", "4b", 0.5, 0.5, 0.5]], "relaxed_in": "r²SCAN", "starting_structure": "a measured one from the Crystallography Open Database"}, "values": {"plasma_frequency_eV": 3.12, "rms_fermi_velocity_1e5_m_per_s": 4.03, "resistivity_times_mean_free_path_1e-16_ohm_m2": 21.5, "spin_polarisation_of_current_percent": 96}, "ground_state": {"method": "r²SCAN", "program": "dft", "energy_above_hull_meV_per_atom": 95, "magnetic_order": "ferromagnetic"}, "notes_on_the_results": {"notes": ["The mean plasma frequency is 3.09 eV for the majority spin and 0.45 eV for the minority spin, which add in squares. In these sums the two spins have 0.32 and 0.01 states per eV and atom, with root-mean-square velocities of 4.07 and 2.89 × 10⁵ m/s. With one relaxation time, the current's spin polarisation is 96%, in favour of the majority spin."]}, "run_times": {"this_property": ["r²SCAN single point with band energies, 3 runs (4 atoms, 15×15×15 k-mesh, spin-polarised): from 11 s (bands at 56 k-points) to 15 s (bands at 320 k-points) on 4 vCPUs, summing to 41 s.", "BoltzTraP2, band interpolation and Boltzmann transport, 2 runs (4 atoms, 4 bands): 6 s (56 irreducible k-points) and 7 s (120 irreducible k-points) on 4 vCPUs (Intel Xeon).", "Together these used 3.6 vCPU-minutes."]}}